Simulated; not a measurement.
{"formula": "Ba4Se3", "space_group": "R-3m", "property": "electric field gradients and quadrupole couplings", "method": {"name": "r²SCAN+rVV10", "program": "dft", "known_error": "In our tests on 74 crystals, 83 quadrupole couplings of various elements lay typically 10% from the measured ones, and within 25% four times in five, though small ones can be far off."}, "notes": ["The gradients are for atoms at rest. Vzz is the tensor's principal value of largest size. A coupling is the size of eQVzz/h, for the isotope's tabulated quadrupole moment Q (Stone, IAEA, INDC(NDS)-0833, 2021). A site's number counts its element's sites in the structure's order."], "caution": "Some of these results are doubtful; see the notes after them.", "values": {"sites": {"Ba1": {"Vzz_1e21_V_per_m2": -4.99, "asymmetry": 0.0, "Vzz_axis": "along c", "isotope": "137Ba", "quadrupole_coupling_size_MHz": 28.5, "highest_NQR_line_MHz": 14.2}, "Ba2": {"Vzz_1e21_V_per_m2": -0.43, "asymmetry": 0.0, "Vzz_axis": "along c", "isotope": "137Ba", "quadrupole_coupling_size_MHz": 2.43, "highest_NQR_line_MHz": 1.22}, "Se1": {"Vzz_1e21_V_per_m2": 0.6, "asymmetry": 0.0}, "Se2": {"Vzz_1e21_V_per_m2": 0.47, "asymmetry": 0.0}}}, "structure": {"cell": {"a": 4.648, "c": 46.374}, "sites": [["Ba", "6c", 0, 0, 0.1227], ["Ba", "6c", 0, 0, 0.374], ["Se", "3a", 0, 0, 0], ["Se", "6c", 0, 0, 0.2501]], "relaxed_in": "r²SCAN+rVV10", "starting_structure": "a calculated one from the Alexandria database"}, "ground_state": {"method": "r²SCAN+rVV10", "program": "dft", "energy_above_hull_meV_per_atom": 45, "magnetic_order": "none"}, "notes_on_the_results": {"notes": ["At Se1 and Se2, a coarser mesh of k-points may change the gradient by up to a quarter, or by 0.04 × 10²¹ V/m² where it is small."]}, "run_times": {"this_property": ["r²SCAN+rVV10 single point with electric field gradients, 2 runs (7 atoms): 13 s (784 k-points) and 20 s (1,568 k-points) on 16 vCPUs (AMD EPYC)."]}}